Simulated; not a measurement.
{"formula": "CdGaON", "space_group": "Pca2_1", "property": "point defect", "of": {"defect": "C on N's site"}, "method": {"name": "r²SCAN supercell at one k-point, searched from several starting structures in PBEsol, corrected for its size, and set against HSE06's band edges", "program": "VASP 6.6.1, with our DFT code for the band edges and the permittivity, and pydefect 0.10.1 for the correction", "known_error": "Twenty-four acceptors' levels were 0.26 eV from measured ones on average, and mostly too deep; formation energies were 0.5 eV off for Schottky and Frenkel pairs, nearly all in halides, and a like calculation of neutral oxygen vacancies was 0.8 eV off."}, "notes": ["Charges from +1 to −1 were calculated, in a supercell of 64 atoms whose images lie 10.5 Å apart. There, at one mean-value k-point, away from Γ, VASP relaxed nine defect structures with PBEsol, and then, with r²SCAN, the best at each charge that the defect held. A relaxation stops, often at its first step in the second functional, once it is predicted to gain under 4 meV more in the first or 8 meV in the second, and that gain is counted. One that runs out of steps may have up to 50 meV left. The size correction (after Kumagai and Oba) uses a static permittivity of 10.1 to 12.8 by axis.", "Each charge's spin was chosen at a k-point that splits degenerate levels, and in PBEsol unless another came close there, so a higher one may be the true one. Only the nearest neighbours are listed, so longer bonds may be left out.", "The remaining notes are on the crystal's structure and ground state.", "The gap of an oxide of Zn, Cd, In or tetravalent Sn in r²SCAN is often half the real one."], "caution": "Some of these results are doubtful; see the notes after them.", "values": {"host_band_gap_eV": 1.65, "stable_charges": [1, 0, -1], "further_charges_may_be_stable": true, "transition_levels": [{"charges": "+1/0", "above_valence_band_eV": null, "below_conduction_band_eV": null}, {"charges": "0/-1", "above_valence_band_eV": 1.26, "below_conduction_band_eV": 0.4}], "formation_energy_with_fermi_level_at_valence_band_top_eV": {"+1": null, "0": 3.75, "-1": 5.0}, "formation_energy_with_fermi_level_in_mid_gap_eV": 3.75, "growth_for_these_energies": {"chemical_potentials_from_elements_at_0_K_eV": {"C": -0.08, "N": 0.0}, "in_equilibrium_with": ["the phases into which the crystal would decompose, in its place", "elemental Cd", "solid CdCN₂ from the Materials Project"]}, "unpaired_electrons": {"+1": 2, "0": 1, "-1": 0}, "capture_of_a_carrier": {"charge_before": -1, "captures": "hole", "zero_phonon_line_eV": 1.26, "relaxation_energy_eV": 0.38, "mean_phonon_energy_meV": 48, "huang_rhys_factor": 7.8, "classical_barrier_to_nonradiative_capture_eV": 0.51, "emission_peak_if_radiative_eV": 0.88, "emission_width_at_300_K_eV": 0.37}}, "structure": {"cell": {"a": 5.803, "b": 6.92, "c": 5.347}, "sites": [["Cd", "4a", 0.0711, 0.1448, 0], ["Ga", "4a", 0.0909, 0.6051, 0.0097], ["O", "4a", 0.0479, 0.1516, 0.4268], ["N", "4a", 0.1042, 0.5937, 0.3694]], "relaxed_in": "r²SCAN", "starting_structure": "a calculated one from the Open Quantum Materials Database"}, "ground_state": {"method": "r²SCAN", "program": "our DFT code", "energy_above_hull_meV_per_atom": 51, "magnetic_order": "none"}, "notes_on_the_results": {"notes": ["Aligned by the mean electrostatic potential, HSE06's valence-band top lies 0.55 eV below r²SCAN's, and its conduction-band bottom 0.23 eV above r²SCAN's, whose gap is 0.87 eV with the supercell's settings. Unless it is said below, a deep level stays put while those edges move, so its depth changes by that edge's shift.", "It isn't clear whether one of its orbitals shifts with a band edge from r²SCAN to HSE06, which leaves its donor level (between 1.03 and 1.59 eV below the conduction-band bottom) unsettled.", "At a charge of −1, it has 3 Ga at 1.93 Å and 1 Cd at 2.16 Å, where N had 3 Ga at 1.93 Å and 1 Cd at 2.19 Å. At a charge of 0, with one unpaired electron and 43% of the atoms' spin on one C, it has 3 Ga at 1.95 to 1.98 Å and 1 Cd at 2.25 Å, where N had 3 Ga at 1.93 Å and 1 Cd at 2.19 Å. At a charge of +1, with two unpaired electrons and 37% of the atoms' spin on one C, it has 3 Ga at 1.98 to 2.03 Å and 1 Cd at 2.31 Å, where N had 3 Ga at 1.93 Å and 1 Cd at 2.19 Å.", "By these energies the crystal can't form from N₂ and O₂ at 1000 K and 1 bar (−1.03 eV for N and −1.10 eV for O), so, of the growths that its competing phases allow, the one that needs the least of those gases is taken, whether or not it is the best. These energies put the crystal 48 meV per atom above its competing phases of other formulas, so it is taken as level with them, which narrows the chemical potentials' range or fixes them.", "At a charge of −1 the defect can capture a hole from the valence-band top, which frees 1.26 eV. The atoms then move, by 1.7 amu^½ Å in mass-weighted distance, and give 0.38 eV to phonons, so the emission peaks at 0.88 eV. Of that relaxation, 0.16 eV is the correction for the cell's size, mostly for the ions' polarisation beyond it. The motion and its forces are only those within the cell. By the forces that set off that motion, the phonons' mean energy is 48 meV, and so the Huang–Rhys factor is 7.8. That makes the band 0.32 eV wide at half its height in the cold, and 0.37 eV at 300 K. The two states' parabolas cross 0.51 eV up, which is the classical barrier to capture without light. Any error in HSE06's gap passes into these energies. Stiff modes rule the phonons' mean energy, so the Huang–Rhys factor is a lower bound. In our tests in GaN, this method's emission peaks were 0.15 to 0.9 eV too low.", "These numbers aren't settled, and are only for information. With the Fermi level at the valence-band top, the formation energy came out at 3.13 eV at a charge of +1. Counted from the valence-band top, the runs put the level (+1/0) at 0.62 eV."]}, "run_times": {"this_property": ["Our DFT code, r²SCAN single point (16 atoms, 48 k-points): 13 s on 4 vCPUs (Intel Xeon 6975P-C).", "Our DFT code, HSE06 single point (16 atoms, 90 k-points): 99 s on 16 vCPUs (AMD EPYC).", "Our DFT code, r²SCAN single point with band energies (16 atoms, 108 k-points, bands at 4 k-points): 3 s on one H100 GPU.", "Our DFT code, r²SCAN DFPT Γ-point phonons, permittivity and Born charges with their ground state (16 atoms, 120 k-points, 1,188-point k-mesh for the density and further k-points of its own for the field's response): 8.2 min on 16 vCPUs (AMD EPYC).", "pydefect, finite-size charge corrections, 15 runs: 2 to 3 s each on 4 vCPUs, summing to 37 s.", "Its runs, timed or not, include those on the perfect crystal, and any on an element, but not those behind its hull of competing phases."]}}